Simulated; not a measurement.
{"formula": "Ga2SeS2", "space_group": "Cc", "property": "electronic permittivity and Born charges", "method": {"name": "HSE06 perturbation theory, with the ions held, on the structure from r²SCAN", "program": "dft", "known_error": "In our tests of HSE06 on 19 crystals without moments, the electronic permittivity was typically 2% from the measured one, and at worst 35% too low."}, "notes": ["The indices and the reflectance, at normal incidence, hold well below the gap and above the vibrations, and the polarisability is by Clausius and Mossotti's relation. A single permittivity is a mean over directions, and the single index and the reflectance follow from the mean electronic permittivity. The principal indices are listed lowest first, and the birefringence is their spread.", "Tensors have x along a and y in the plane of a and b, and a Born tensor is that of the atom at its site's listed position, with a row for each direction of the field. An element's sites are numbered in the structure's order.", "The structure's stability wasn't tested in HSE06.", "The remaining notes are on the crystal's structure and ground state.", "The gap in r²SCAN is typically 20 to 30% too narrow, by our tests."], "caution": "Some of these results are doubtful; see the notes after them.", "structure": {"cell": {"a": 11.375, "b": 6.634, "c": 7.21, "beta": 121.1}, "sites": [["Ga", "4a", 0, 0.0601, 0], ["Ga", "4a", 0.1631, 0.3959, 0.4982], ["Se", "4a", 0.0225, 0.4151, 0.106], ["S", "4a", 0.2011, 0.0909, 0.6407], ["S", "4a", 0.3643, 0.4217, 0.123]], "relaxed_in": "r²SCAN", "starting_structure": "a calculated one from the Open Quantum Materials Database"}, "values": {"electronic_permittivity": 5.55, "refractive_index": 2.36, "principal_refractive_indices": [2.314, 2.354, 2.399], "birefringence": 0.086, "reflectance_below_the_gap": 0.163, "electronic_polarisability_Å3_per_formula_unit": 16.8, "electronic_permittivity_tensor": [[5.41, 0, -0.14], [0, 5.54, 0], [-0.14, 0, 5.7]], "born_charges_e": [{"site": "Ga1", "mean": 2.69, "tensor": [[2.56, 0.36, 0], [-0.62, 2.78, 0.31], [-0.37, 0.29, 2.75]]}, {"site": "Ga2", "mean": 2.64, "tensor": [[2.6, 0.48, -0.36], [-0.54, 2.57, 0.13], [0.02, 0.48, 2.76]]}, {"site": "Se", "mean": -1.65, "tensor": [[-1.15, -0.57, 0.51], [-0.49, -1.88, -0.16], [0.4, -0.17, -1.93]]}, {"site": "S1", "mean": -1.7, "tensor": [[-1.58, -0.62, -0.12], [-0.54, -2.28, 0.11], [-0.1, 0.06, -1.23]]}, {"site": "S2", "mean": -1.99, "tensor": [[-2.43, 0.09, -0.02], [0.02, -1.19, 0.46], [0.06, 0.46, -2.35]]}]}, "ground_state": {"method": "r²SCAN", "program": "dft", "energy_above_hull_meV_per_atom": 2, "magnetic_order": "none"}, "notes_on_the_results": {"notes": ["Those differ slightly, which adds to the error of any difference between the runs, and can by itself fail a check.", "The field's k-mesh was a little too coarse. So HSE06's response is corrected by two thirds of the change that r²SCAN shows from that mesh to a converged one, since HSE06's electronic permittivity changed by about that share in our tests. Uncorrected, the mean electronic permittivity is 5.44."]}, "run_times": {"this_property": ["HSE06 single point (10 atoms, 24 k-points): 21 s on 16 vCPUs (Intel Xeon).", "HSE06 DFPT permittivity and Born charges with their ground state (10 atoms, 24 k-points): 11 min on 16 vCPUs (Intel Xeon).", "r²SCAN DFPT permittivity and Born charges with their ground state (10 atoms, 24 k-points): 1.8 min on 16 vCPUs (Intel Xeon).", "r²SCAN DFPT permittivity and Born charges with their ground state (10 atoms, 4×4×4 k-mesh, further k-points of its own for the field's response): 42 s on 16 vCPUs (Intel Xeon).", "Together these used 3.6 vCPU-hours."]}}